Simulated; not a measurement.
{"formula": "Ba2In3Sn2", "space_group": "C2/m", "property": "relaxed structure and formation energy", "method": {"name": "r²SCAN", "program": "dft", "known_error": "On alloys and other crystals with few anions or none in our tests, it missed measured formation enthalpies by 0.05 eV per atom and volumes by 1.5% on average. Its competing phases and elements may have used any of our builds. Put on one zero, their energies agreed within 0.13 meV per atom in nine of ten, but about one magnetic run in fifty ended in another state."}, "notes": ["A learned potential took the relaxation's first steps, and DFT finished it. No distortion of lower symmetry was looked for, except any that an order of spins or orbitals brings, so the crystal may be unstable against one.", "The values with spin–orbit coupling rest on a further run, with no atom moved. All the others leave it out.", "The hull is built from a list of measured and predicted phases of these elements, in the same method. Most of those were relaxed by a learned potential and then loosely by DFT, which in a few left the potential's cell as it was.", "The states at the Fermi level are averaged over about 0.1 eV.", "A label such as In1 counts that element's sites, in the structure's order.", "The formation energy is relative to bcc Ba, tetragonal In and grey Sn.", "Our list of phases has no other structure of this formula, so none was compared.", "r²SCAN puts grey tin, the reference for Sn, about 0.1 eV per atom too far below white tin, the metal (against the real difference in Mehl et al., arXiv:2010.07168). So a metal's formation energy can be about 0.1 eV too high for each Sn atom, as our fit to measured intermetallics also finds, with a wide scatter. That changes its energy above the hull only where elemental Sn is a competing phase."], "structure": {"cell": {"a": 12.278, "b": 4.906, "c": 7.964, "beta": 109.33}, "sites": [["Ba", "4i", 0.3574, 0, 0.2197], ["In", "2a", 0, 0, 0], ["In", "4i", 0.0984, 0, 0.4265], ["Sn", "4i", 0.3378, 0, 0.7324]], "relaxed_in": "r²SCAN", "before_relaxation": {"source": "a calculated one from the Alexandria database", "space_group": "C2/m", "cell": {"a": 12.304, "b": 4.971, "c": 7.996, "beta": 109.7}, "sites": [["Ba", "4i", 0.3575, 0, 0.2199], ["In", "2a", 0, 0, 0], ["In", "4i", 0.0994, 0, 0.4277], ["Sn", "4i", 0.339, 0, 0.7361]]}}, "values": {"formation_energy_eV_per_atom": -0.568, "energy_above_hull_meV_per_atom": 65, "cohesive_energy_eV_per_atom": 3.11, "band_gap_eV": 0.0, "states_at_fermi_level_per_eV_per_atom": 0.35, "unenhanced_sommerfeld_coefficient_mJ_per_K2_per_mol_of_atoms": 0.82, "density_g_per_cm3": 6.28, "volume_Å3_per_atom": 32.34, "magnetic_order": "none", "formation_energy_with_spin_orbit_eV_per_atom": -0.572, "band_gap_with_spin_orbit_eV": 0.0, "states_at_fermi_level_with_spin_orbit_per_eV_per_atom": 0.35, "dimensions_of_bonding": 3, "is_polar": false, "nearest_neighbours_Å": {"In–Sn": 2.98, "In–In": 3.01, "Ba–Sn": 3.54}, "neighbours": {"Ba": "5 Sn at 3.54 to 4.17 Å, 8 In at 3.64 to 4.15 Å and 2 Ba at 4.37 Å", "In1": "2 In at 3.21 Å, 4 Sn at 3.42 Å and 6 Ba (4 at 3.76 and 2 at 4.15 Å)", "In2": "3 Sn (2 at 2.98 and 1 at 3.14 Å), 2 In at 3.01 and 3.21 Å and 5 Ba (2 at 3.64, 2 at 3.78 and 1 at 4.04 Å)", "Sn": "5 In (2 at 2.98, 1 at 3.14 and 2 at 3.42 Å) and 4 Ba (2 at 3.54, 1 at 3.63 and 1 at 3.81 Å) [1 more Ba at 4.17 Å]"}, "lowest_mixture_of_other_formulas": [{"formula": "BaInSn", "space_group": "P6_3/mmc", "share_of_atoms": 0.429, "formation_energy_eV_per_atom": -0.702, "structure_is_from": "OQMD"}, {"formula": "BaIn4", "space_group": "I4/mmm", "share_of_atoms": 0.357, "formation_energy_eV_per_atom": -0.513, "structure_is_from": "the Materials Project"}, {"formula": "BaSn2", "space_group": "P-3m1", "share_of_atoms": 0.214, "formation_energy_eV_per_atom": -0.696, "structure_is_from": "the Materials Project"}], "energy_above_that_mixture_meV_per_atom": 65}, "notes_on_the_results": {"notes": ["The relaxed crystal is itself among the listed phases, one from Alexandria.", "No moments survive from a start with parallel spins."]}, "run_times": {"relaxation_and_ground_state": ["The learned potential PET-MAD, first guess at the structure, which DFT may not use (7 atoms): 13 s on 4 vCPUs (AMD EPYC).", "r²SCAN single point, 3 runs (7 atoms): from 10 s (36 k-points, spin-polarised) to 18 s (180 k-points, spin-polarised, light settings) on 4 vCPUs (AMD EPYC), summing to 38 s.", "r²SCAN single point (7 atoms, 480 k-points): 8 s on 16 vCPUs (AMD EPYC).", "r²SCAN relaxation, 2 runs (7 atoms): 15 s (192 k-points, 6 steps) and 17 s (480 k-points, 5 steps) on 16 vCPUs (AMD EPYC).", "r²SCAN single point with band energies (7 atoms, 240 k-points, bands at 282 k-points): 13 s on 16 vCPUs (AMD EPYC).", "r²SCAN single point with density of states (7 atoms, 100 k-points, 800-point k-mesh for the density of states): 9 s on 16 vCPUs (AMD EPYC).", "r²SCAN+SOC single point with density of states (7 atoms, 100 k-points, 800-point k-mesh for the density of states): 34 s on 16 vCPUs (AMD EPYC).", "Together these used 29 vCPU-minutes."]}}